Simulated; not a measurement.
{"formula": "LiCa7Ge3H3", "space_group": "Pnma", "property": "point defect", "of": {"defect": "Ge vacancy", "site": ["Ge", "4c", 0.3929, 0.25, 0.4235]}, "method": {"name": "DD-RSH-CAM supercell at one k-point, with the atoms held where r²SCAN left them after a search in PBEsol, and corrected for its size", "program": "VASP 6.6.1, with our DFT code for the band gap and the permittivities, and pydefect 0.10.1 for the correction", "known_error": "Seven anion vacancies' levels were 0.2 eV from measured ones on average."}, "notes": ["A shallow level's depth isn't the hybrid's own, since the model takes its mass and permittivity from the study in r²SCAN."], "structure": {"cell": {"a": 9.822, "b": 13.714, "c": 8.727}, "sites": [["Li", "4c", 0.135, 0.25, 0.2443], ["Ca", "4c", 0.3838, 0.25, 0.8047], ["Ca", "8d", 0.0892, 0.1101, 0.945], ["Ca", "8d", 0.1135, 0.6105, 0.6698], ["Ca", "8d", 0.1847, 0.119, 0.5457], ["Ge", "4c", 0.3929, 0.25, 0.4235], ["Ge", "8d", 0.1317, 0.5251, 0.2875], ["H", "4c", 0.0234, 0.25, 0.4597], ["H", "4c", 0.1334, 0.25, 0.748], ["H", "4c", 0.2479, 0.25, 0.0408]], "relaxed_in": "r²SCAN", "starting_structure": "a calculated one from the Materials Project"}, "values": {"host_band_gap_eV": 1.24, "stable_charges": [3, 2, 1, 0], "further_charges_may_be_stable": true, "transition_levels": [{"charges": "+3/+2", "above_valence_band_eV": 0.05, "below_conduction_band_eV": 1.19}, {"charges": "+2/+1", "above_valence_band_eV": 1.19, "below_conduction_band_eV": 0.05, "kind": "shallow donor"}, {"charges": "+1/0", "above_valence_band_eV": 1.23, "below_conduction_band_eV": 0.01, "kind": "shallow donor"}]}, "ground_state": {"method": "r²SCAN", "program": "our DFT code", "energy_above_hull_meV_per_atom": 0, "magnetic_order": "none"}, "notes_on_the_results": {"notes": ["Charges from +4 to +2 were calculated, in a supercell of 112 atoms whose images lie 13.1 Å apart. There, at one mean-value k-point, away from Γ, VASP relaxed six defect structures with PBEsol, and then, with r²SCAN, the best at each charge that the defect held. A relaxation stops, often at its first step in the second functional, once it is predicted to gain under 4 meV more in the first or 8 meV in the second, and that gain is counted. One that runs out of steps may have up to 50 meV left. The size correction (after Kumagai and Oba) uses a static permittivity of 21 to 31 by axis. Of two sites it is on the one that is lowest at a charge of +4, by 0.32 eV in PBEsol. Its other charges were started only there, and on another site its levels may differ.", "VASP then ran DD-RSH-CAM on two of the defect's structures and on the perfect cell, with the atoms held. Those are the states that were stable in r²SCAN or might become so, and the hybrid hasn't tested any other charge. The valence-band top is the perfect cell's highest level, moved by r²SCAN's step from its k-point to the true top, and the gap of 1.2 eV is DD-RSH-CAM's by our DFT code. DD-RSH-CAM's share of exact exchange falls from 100% at short range to 9% at long range, which is the inverse of the crystal's electronic permittivity, and is half way between at 0.4 Å.", "As the Fermi level rises through the gap, the defect's charge goes from +3 to +2, then +1, then 0. (+3/+2) lies 0.05 eV above the valence-band top and 1.19 eV below the conduction-band bottom. (+2/+1) is shallow: no supercell had that charge, and a hydrogen-like model with a calculated band mass of 0.55 free-electron masses binds it by roughly 0.047 eV. (+1/0) is shallow: no supercell had that charge, and a hydrogen-like model with a calculated band mass of 0.55 free-electron masses binds it by roughly 0.012 eV. No negative state was found to be stable in the gap.", "Counting from the valence-band top, the study from r²SCAN's energies, in HSE06's gap of 1.2 eV, has (+3/+2) at 0.08 eV; (+2/+1) shallow, about 0.047 eV from the conduction-band bottom by a hydrogen-like model; (+1/0) shallow, about 0.012 eV from the conduction-band bottom by a hydrogen-like model. That puts (+3/+2) 1.16 eV below HSE06's conduction-band bottom.", "At a charge of +3, with one unpaired electron, its 2 nearest Li (at first 2.79 to 2.98 Å away) move about 0.25 Å outwards, and its 7 nearest Ca (at first 2.92 to 3.33 Å away) move about 0.15 Å outwards. At a charge of +2, its 2 nearest Li (at first 2.79 to 2.98 Å away) move about 0.15 Å outwards, and its 7 nearest Ca (at first 2.92 to 3.33 Å away) move about 0.05 Å outwards.", "No run was made at a charge of +1 and 0, so a deeper state there isn't ruled out. No run was made at a negative charge, since the search stops where PBEsol shows no level of the defect's own for more electrons, so such a state isn't ruled out. That near the valence-band top, and at so high a charge, (+3/+2) may not lie in the gap at all, given the error of the correction for the cell's size.", "The remaining notes are on the crystal's structure and ground state.", "At its size, the gap in r²SCAN is typically 20 to 40% too narrow, by our tests, and can be under half the real one."]}, "run_times": {"this_property": ["Our DFT code, r²SCAN DFPT permittivity and Born charges with their ground state (56 atoms, 24 k-points, further k-points of its own for the field's response): 12 min on 16 vCPUs (Intel Xeon).", "Our DFT code, RPA@r²SCAN dielectric matrix at one q-point with its ground state (56 atoms, 1 k-point, 4,904 empty bands, 100 eV screening cutoff): 24 min on 16 vCPUs (Intel Xeon).", "Our DFT code, DD-RSH-CAM single point (56 atoms, 4 k-points): 5.9 min on 32 vCPUs (Intel Xeon).", "Our DFT code, DD-RSH-CAM's screened stand-in single point with band energies (56 atoms, 4 k-points, bands at 1 k-point): 7.2 min on 32 vCPUs (Intel Xeon).", "Our DFT code, r²SCAN single point (56 atoms, 8 k-points): 48 s on 4 vCPUs (Intel Xeon).", "Our DFT code, HSE06 single point with band energies (56 atoms, 4 k-points, bands at 1 k-point): 3.8 min on 32 vCPUs (Intel Xeon).", "Our DFT code, r²SCAN single point with band energies (56 atoms, 24 k-points, bands at 4 k-points): 18 s on 16 vCPUs (AMD EPYC).", "Our DFT code, r²SCAN DFPT Γ-point phonons, permittivity and Born charges with their ground state (56 atoms, 24 k-points, further k-points of its own for the field's response): 9.5 min on 16 vCPUs (AMD EPYC).", "pydefect, finite-size charge corrections, 11 runs: 2 to 3 s each on 4 vCPUs (AMD EPYC), summing to 27 s.", "Its runs, timed or not, include those on the perfect crystal, and the semilocal search for the defect's structures."]}}